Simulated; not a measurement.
{"formula": "ScZr2Fe4Ge4", "space_group": "Immm", "property": "Bader charges", "method": {"name": "r²SCAN, with Bader's analysis of the density", "program": "our DFT code", "known_error": "In our tests on over 100 crystals, our DFT code's and VASP's mean charges of an element differed by 0.01 e in the median, and by about 0.3 e at most, in perchlorates, where our DFT code's match a calculation with all the electrons."}, "notes": ["Sites are numbered by element in the order of the structure's list, and are given only where an element's atoms differ by 0.05 e or more.", "A Bader charge is not an oxidation state: in a salt it's usually smaller, and in an alloy it also counts how the atoms share the space.", "Our own script averages the atoms' charges, and gives any maximum of the density on a bond between two like atoms of a non-metal or metalloid to those atoms.", "Electrons between the atoms, as in an electride, count as an atom's unless the density has a maximum there.", "The remaining notes are on the crystal's structure and ground state.", "r²SCAN puts the magnetic metals Cr, Fe and Co too low in energy beside many of their compounds, so one that has been made can seem unstable, most of all where that element is among its competing phases.", "r²SCAN can give a metal moments that are too large, or that the real one lacks, and can choose the wrong order."], "caution": "The crystal's structure or ground state is in some doubt; see the notes after the results.", "values": {"mean_charges_e": {"Sc": 1.59, "Zr": 1.49, "Fe": -0.09, "Ge": -1.06}, "charges_of_unlike_sites_e": {"Ge1": -1.22, "Ge2": -0.9}, "mean_basin_volumes_Å3": {"Sc": 11.6, "Zr": 14.3, "Fe": 13.5, "Ge": 19.8}}, "structure": {"cell": {"a": 4.007, "b": 6.645, "c": 13.027}, "sites": [["Sc", "2a", 0, 0, 0], ["Zr", "4j", 0.5, 0, 0.3725], ["Fe", "8l", 0, 0.3158, 0.3246], ["Ge", "4h", 0, 0.1959, 0.5], ["Ge", "4i", 0, 0, 0.2198]], "relaxed_in": "r²SCAN", "starting_structure": "a calculated one from the Open Quantum Materials Database"}, "ground_state": {"method": "r²SCAN", "program": "our DFT code", "energy_above_hull_meV_per_atom": 24, "magnetic_order": "antiferromagnetic"}, "notes_on_the_results": {"notes": ["The remaining notes are on the crystal's structure and ground state.", "In its magnetic order, a distortion strains the crystal by up to 0.2% and shifts atoms by up to 0.02 Å, which is averaged out in the structure that is given."]}, "run_times": {"this_property": ["Our DFT code, r²SCAN single point with Bader charges (22 atoms, 256 k-points, spin-polarised): 1.9 min on 16 vCPUs (AMD EPYC)."]}}